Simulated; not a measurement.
{"formula": "C16H16N4O3", "space_group": "P-1", "property": "relaxed structure and formation energy", "method": {"name": "r²SCAN+rVV10", "program": "dft", "known_error": "On molecular and organic crystals with hydrogen in our tests, none with a Hubbard U, it put 14 formation energies 0.1 eV per atom below their measured enthalpies, and made volumes 5% too small, on average. Its competing phases and elements may have used any of our builds. Put on one zero, their energies agreed within 0.13 meV per atom in nine of ten, but about one magnetic run in fifty ended in another state."}, "notes": ["The hull is built from a list of measured and predicted phases of these elements, in the same method. Most of those were relaxed by a learned potential and then loosely by DFT, which in a few left the potential's cell as it was.", "The formation energy leaves out zero-point energy, which matters with so much hydrogen.", "The cohesive energy is relative to free atoms, and not to free molecules.", "An organic compound can lie far above the hull and still keep, since its bonds change only over high barriers.", "The groups are judged by their atoms' distances, and leave out bonds to metals.", "A label such as C1 counts that element's sites, in the structure's order.", "The formation energy is relative to graphite, H₂ molecules, O₂ molecules and N₂ molecules.", "Our list of phases has no other structure of this formula, so none was compared.", "In a crystal of molecules, the gap in r²SCAN+rVV10 was typically 35 to 45% narrower than by G₀W₀ in our tests."], "structure": {"cell": {"a": 6.928, "b": 8.43, "c": 13.477, "alpha": 104.92, "beta": 96.45, "gamma": 102.82}, "sites": [["C", "2i", 0.011, 0.3372, 0.3409], ["C", "2i", 0.0074, 0.2133, 0.1588], ["C", "2i", 0.0614, 0.3562, 0.2482], ["C", "2i", 0.0916, 0.9462, 0.8354], ["C", "2i", 0.0913, 0.8221, 0.6508], ["C", "2i", 0.1404, 0.9667, 0.7417], ["C", "2i", 0.2199, 0.8382, 0.3616], ["C", "2i", 0.2467, 0.4922, 0.9634], ["C", "2i", 0.2597, 0.9795, 0.4496], ["C", "2i", 0.2718, 0.8581, 0.2685], ["C", "2i", 0.3518, 0.1413, 0.4412], ["C", "2i", 0.3626, 0.0189, 0.2609], ["C", "2i", 0.3913, 0.287, 0.529], ["C", "2i", 0.3866, 0.5691, 0.8202], ["C", "2i", 0.4031, 0.1607, 0.3468], ["C", "2i", 0.4583, 0.7758, 0.9972], ["H", "2i", 0.0504, 0.4444, 0.4111], ["H", "2i", 0.1225, 0.0547, 0.904], ["H", "2i", 0.1139, 0.3459, 0.0687], ["H", "2i", 0.1424, 0.4783, 0.2425], ["H", "2i", 0.1486, 0.7149, 0.3688], ["H", "2i", 0.1783, 0.3693, 0.904], ["H", "2i", 0.2512, 0.1058, 0.6628], ["H", "2i", 0.2422, 0.7481, 0.2005], ["H", "2i", 0.2965, 0.4418, 0.7769], ["H", "2i", 0.3402, 0.6599, 0.7843], ["H", "2i", 0.3623, 0.862, 0.994], ["H", "2i", 0.402, 0.0331, 0.1874], ["H", "2i", 0.4018, 0.1778, 0.0285], ["H", "2i", 0.4723, 0.2871, 0.3432], ["H", "2i", 0.4909, 0.7704, 0.0771], ["H", "2i", 0.4555, 0.4248, 0.1835], ["O", "2i", 0.0492, 0.2242, 0.0662], ["O", "2i", 0.2315, 0.1212, 0.7378], ["O", "2i", 0.221, 0.5175, 0.0557], ["N", "2i", 0.1311, 0.827, 0.5544], ["N", "2i", 0.2167, 0.9738, 0.5474], ["N", "2i", 0.3583, 0.6072, 0.9281], ["N", "2i", 0.425, 0.4084, 0.599]], "relaxed_in": "r²SCAN+rVV10", "before_relaxation": {"source": "a measured one from the Crystallography Open Database", "space_group": "P-1", "cell": {"a": 7.032, "b": 8.62, "c": 13.718, "alpha": 105.74, "beta": 94.77, "gamma": 103.82}, "sites": [["C", "2i", 0.0076, 0.3282, 0.34], ["C", "2i", 0.0168, 0.2116, 0.1615], ["C", "2i", 0.0624, 0.351, 0.25], ["C", "2i", 0.0784, 0.9471, 0.8348], ["C", "2i", 0.0901, 0.8303, 0.6538], ["C", "2i", 0.1316, 0.9706, 0.7439], ["C", "2i", 0.2292, 0.8436, 0.3681], ["C", "2i", 0.2513, 0.4964, 0.9681], ["C", "2i", 0.2631, 0.9846, 0.4538], ["C", "2i", 0.2828, 0.8613, 0.2761], ["C", "2i", 0.3512, 0.1431, 0.4442], ["C", "2i", 0.3701, 0.0195, 0.2678], ["C", "2i", 0.3845, 0.29, 0.5314], ["C", "2i", 0.3847, 0.5717, 0.8248], ["C", "2i", 0.4047, 0.1607, 0.3514], ["C", "2i", 0.4444, 0.7807, 0.9985], ["H", "2i", 0.0366, 0.4222, 0.3997], ["H", "2i", 0.1072, 0.0401, 0.8951], ["H", "2i", 0.122, 0.336, 0.0774], ["H", "2i", 0.13, 0.459, 0.2476], ["H", "2i", 0.1693, 0.7355, 0.3731], ["H", "2i", 0.194, 0.3873, 0.9218], ["H", "2i", 0.244, 0.116, 0.6814], ["H", "2i", 0.26, 0.7651, 0.2182], ["H", "2i", 0.3124, 0.4551, 0.7883], ["H", "2i", 0.3354, 0.6463, 0.7927], ["H", "2i", 0.3523, 0.849, 0.9952], ["H", "2i", 0.406, 0.0302, 0.2042], ["H", "2i", 0.4323, 0.1711, 0.0239], ["H", "2i", 0.4642, 0.2684, 0.3456], ["H", "2i", 0.4735, 0.7786, 0.0692], ["H", "2i", 0.4735, 0.4124, 0.1786], ["O", "2i", 0.0638, 0.2253, 0.0703], ["O", "2i", 0.2221, 0.1271, 0.7437], ["O", "2i", 0.2232, 0.521, 0.0588], ["N", "2i", 0.1347, 0.8361, 0.5578], ["N", "2i", 0.2169, 0.9813, 0.5517], ["N", "2i", 0.3549, 0.6108, 0.9317], ["N", "2i", 0.4125, 0.4092, 0.5991]]}}, "values": {"formation_energy_eV_per_atom": -0.137, "energy_above_hull_meV_per_atom": 246, "cohesive_energy_eV_per_atom": 4.97, "band_gap_eV": 2.04, "gap_is_direct": true, "least_direct_gap_eV": 2.04, "density_g_per_cm3": 1.42, "volume_Å3_per_atom": 9.35, "magnetic_order": "none", "covalent_groups_of_non_metals_per_formula_unit": {"C13H9N3O2": 1, "C3H7NO": 1}, "dimensions_of_bonding": 0, "is_polar": false, "nearest_neighbours_Å": {"H–O": 1.01, "C–H": 1.08, "C–N": 1.16, "C–O": 1.25, "N–N": 1.28, "C–C": 1.37}, "neighbours": {"C1, C3, C4, C7, C10, C12 and C15": "1 H at 1.08 to 1.09 Å and 2 C at 1.37 to 1.41 Å (C–C–C 119 to 122°)", "C2 and C6": "1 O at 1.33 Å and 2 C at 1.39 to 1.43 Å", "C5 and C9": "1 N at 1.37 to 1.39 Å and 2 C at 1.40 to 1.43 Å", "C8": "1 H at 1.10 Å, 1 O at 1.25 Å and 1 N at 1.32 Å (O–C–N 124°)", "C11": "3 C (1 at 1.40, 1 at 1.41 and 1 at 1.42 Å)", "C13": "1 N at 1.16 Å and 1 C at 1.42 Å (N–C–C 178°)", "C14 and C16": "3 H at 1.09 Å and 1 N at 1.45 Å", "H1, H2, H4, H5, H6, H8, H9, H10, H11, H12, H13, H14, H15 and H16": "1 C at 1.08 to 1.10 Å", "H3": "1 O at 1.01 Å, facing 1 O at 1.54 Å (O–H···O 171°)", "H7": "1 O at 1.01 Å, facing 1 N at 1.62 Å (O–H···N 146°)", "O1 and O2": "1 H at 1.01 Å and 1 C at 1.33 Å", "O3": "1 C at 1.25 Å", "N1 and N2": "1 N at 1.28 Å and 1 C at 1.37 to 1.39 Å (N–N–C 116°)", "N3": "3 C (1 at 1.32 and 2 at 1.45 Å)", "N4": "1 C at 1.16 Å"}, "lowest_mixture_of_other_formulas": [{"formula": "C", "share_of_atoms": 0.397}, {"formula": "NH3·H2O", "space_group": "Pbca", "share_of_atoms": 0.359, "formation_energy_eV_per_atom": -0.675}, {"formula": "NH4CH2O2N", "space_group": "Ibam", "share_of_atoms": 0.141, "formation_energy_eV_per_atom": -0.731, "structure_is_from": "the Materials Project"}, {"formula": "NH3", "space_group": "P2_13", "share_of_atoms": 0.103, "formation_energy_eV_per_atom": -0.365, "structure_is_from": "the Materials Project"}], "energy_above_that_mixture_meV_per_atom": 246}, "measured": ["Measured at 100 K: a = 7.032 Å, b = 8.620 Å, c = 13.718 Å, α = 105.74°, β = 94.77° and γ = 103.82° (CrystEngComm, 2019; COD 7232393). The relaxed volume is 4.9% smaller. In the measured cell, the relaxed fractional coordinates put every atom but H within 0.12 Å of its measured place, and every H within 0.26 Å. A measured place of H is often rough, above all where it was found with X-rays, which hardly see H and put it too near the atom that it is bonded to."], "notes_on_the_results": {"notes": ["DFT reaches this structure both by itself and after a learned potential has taken the relaxation's first steps. No distortion of lower symmetry was looked for, except any that an order of spins or orbitals brings, so the crystal may be unstable against one.", "The strongest bonds, judged by their lengths, form separate C₁₃H₉O₂N₃ and C₃H₇ON groups, and the shortest contact between those is H–O at 1.54 Å. Between atoms other than H it is O–O at 2.54 Å.", "No moments survive from a start with parallel spins.", "The band gap is direct, at the zone-boundary point k = (0.5, −0.5, 0.5). The valence bands are as high at the zone-boundary point k = (0.5, −0.5, 0), to within 0.01 eV. Here k is in the reciprocal axes of the conventional cell."]}, "run_times": {"relaxation_and_ground_state": ["The learned potential PET-MAD, first guess at the structure, which DFT may not use (78 atoms): 63 s on 4 vCPUs (AMD EPYC).", "r²SCAN+rVV10 single point, 2 runs (78 atoms, 18 k-points, spin-polarised): 29 to 46 s each on 16 vCPUs (Intel Xeon).", "r²SCAN+rVV10 relaxation, 5 runs (78 atoms): from 19 s (18 k-points, 2 steps) to 95 s (18 k-points, 17 steps) on 16 vCPUs, summing to 5.0 min.", "r²SCAN+rVV10 single point with band energies, 2 runs (78 atoms, 18 k-points): 53 s (bands at 45 k-points) and 74 s (bands at 94 k-points) on 16 vCPUs (Intel Xeon).", "Together these used 2.3 vCPU-hours."]}}